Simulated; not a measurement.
{"formula": "CaAgSb", "space_group": "Pnma", "property": "point defect", "of": {"defect": "interstitial H"}, "method": {"name": "r²SCAN supercell at one k-point, searched from several starting structures in PBEsol, corrected for its size, and set against HSE06's band edges", "program": "VASP 6.6.1, with our DFT code for the band edges and the permittivity, and pydefect 0.10.1 for the correction", "known_error": "Hydrogen's levels were 0.07 eV from measured ones on average in eight semiconductors; formation energies were 0.5 eV off for Schottky and Frenkel pairs, nearly all in halides, and a like calculation of neutral oxygen vacancies was 0.8 eV off."}, "notes": ["Charges from +1 to −1 were calculated, in a supercell of 48 atoms whose images lie 11.5 Å apart. There, at one mean-value k-point, away from Γ, VASP relaxed eleven defect structures with PBEsol, and then, with r²SCAN, the best at each charge that the defect held. A relaxation stops, often at its first step in the second functional, once it is predicted to gain under 4 meV more in the first or 8 meV in the second, and that gain is counted. One that runs out of steps may have up to 50 meV left. The size correction (after Kumagai and Oba) uses a static permittivity of 19 to 21 by axis.", "H₂ is taken as no richer than at 1000 K and 1 bar, and all else is at 0 K.", "Only its likeliest places were calculated, so a lower one may have been missed. Only the nearest neighbours are listed, so longer bonds may be left out.", "The remaining notes are on the crystal's structure and ground state.", "A real form can lie above another if it is made at high pressure or temperature. DFT can also misrank two forms, as r²SCAN puts rutile above anatase, and hcp Co above bcc."], "caution": "The crystal's structure or ground state is in some doubt; see the notes after the results.", "structure": {"cell": {"a": 7.713, "b": 4.586, "c": 8.47}, "sites": [["Ca", "4c", 0.0223, 0.25, 0.1932], ["Ag", "4c", 0.1382, 0.25, 0.5634], ["Sb", "4c", 0.2566, 0.25, 0.8847]], "relaxed_in": "r²SCAN", "starting_structure": "a measured one from the Crystallography Open Database"}, "values": {"host_band_gap_eV": 0.42, "stable_charges": [0, -1], "transition_levels": [{"charges": "0/-1", "above_valence_band_eV": 0.01, "below_conduction_band_eV": 0.41, "kind": "shallow acceptor"}], "formation_energy_with_fermi_level_at_valence_band_top_eV": {"+1": 1.76, "0": 1.4, "-1": 1.41}, "formation_energy_with_fermi_level_in_mid_gap_eV": 1.2, "growth_for_these_energies": {"favours_the_defect": "most", "chemical_potentials_from_elements_at_0_K_eV": {"H": -0.71}, "in_equilibrium_with": ["H₂ gas at 1000 K and 1 bar"]}}, "ground_state": {"method": "r²SCAN", "program": "our DFT code", "energy_above_hull_meV_per_atom": 7, "magnetic_order": "none"}, "notes_on_the_results": {"notes": ["Aligned by the mean electrostatic potential, HSE06's valence-band top lies 0.16 eV below r²SCAN's, and its conduction-band bottom 0.09 eV above r²SCAN's, whose gap is 0.16 eV with the supercell's settings. These values leave out spin–orbit coupling, which narrows the ground state's gap by 0.07 eV. Unless it is said below, a deep level stays put while those edges move, so its depth changes by that edge's shift.", "The level (0/−1) is shallow: no deeper state of its hole was found by a search that began in PBEsol, and a hydrogen-like model with a calculated band mass of 0.17 free-electron masses binds it by under 0.01 eV. No positive state was found to be stable in the gap (though the crossing (+1/−1) lies only 0.17 eV inside the valence band).", "At a charge of −1, it has 1 Ag at 2.18 Å and 3 Ca at 2.19 to 2.29 Å.", "At a charge of +1 it or the atoms near it can rearrange, but the best such structure that was found misses being stable by 0.36 eV where it comes nearest: it has 1 Sb at 1.85 Å.", "The remaining notes are on the crystal's structure and ground state.", "The crystal lies 7 meV per atom above another structure of this formula, one built by analogy with a form of CaAgAs, in space group P-62m.", "In r²SCAN, a gap as narrow as this crystal's is often half the real one, or less."]}, "run_times": {"this_property": ["Our DFT code, r²SCAN single point (12 atoms, 45 k-points): 9 s on 4 vCPUs (AMD EPYC).", "Our DFT code, HSE06 single point with band energies, 4 runs (12 atoms, 54 k-points): from 2.4 min (bands at 4 k-points) to 4.7 min (bands at 13 k-points) on 16 vCPUs (AMD EPYC), summing to 13 min.", "Our DFT code, r²SCAN single point with band energies (12 atoms, 72 k-points, bands at 4 k-points): 13 s on 4 vCPUs (AMD EPYC).", "Our DFT code, r²SCAN DFPT Γ-point phonons, permittivity and Born charges with their ground state (12 atoms, 144 k-points, further k-points of its own for the field's response): 4.0 min on 16 vCPUs (AMD EPYC).", "pydefect, finite-size charge corrections, 11 runs: 2 to 3 s each on 4 vCPUs (AMD EPYC), summing to 29 s.", "Its runs, timed or not, include those on the perfect crystal, and any on an element, but not those behind its hull of competing phases."]}}